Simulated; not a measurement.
{"formula": "Ni2RhTe6", "space_group": "P-31m", "property": "surface energy and work function", "of": {"face": "(1 0 -1 2)", "termination": "half a plane of Te, with Ni at 0.38 Å, 2 Te at 0.80 Å and Rh at 1.18 Å beneath it as cut"}, "method": {"name": "r²SCAN+rVV10 on a slab", "program": "dft", "known_error": "In our r²SCAN tests, work functions were 0.2 eV too low on average and up to 0.7 (37 faces of 16 crystals), and five elements' mean surface energies within 21% of measurement; compounds' are untested."}, "notes": ["The slab has no spin, so any moment that Ni would take up at the face is left out.", "The surface stress is rough: in our test on one face of a metal, it went from 0.8 to 1.9 N/m with the mesh and the thickness.", "Layers, chains or molecules can stay where the learned potential left them, with forces under the limit, so the outer atoms' moves are unsure.", "The cut leaves half of one plane on each side, and a face that ends in a whole plane can have very different values.", "The cut breaks 4.6 Ni–Te (2.58 Å) and 2.3 Rh–Te (2.64 Å) bonds per nm², for the two new faces together.", "The slab is bare and stoichiometric. A learned potential (PET-OMat) chose its cut and starting positions, from which r²SCAN+rVV10 relaxed it. A reconstruction may have been missed, and no other thickness was tried.", "The values leave out spin–orbit coupling."], "caution": "Some of these results are doubtful; see the notes after them.", "structure": {"cell": {"a": 6.748, "c": 5.298}, "sites": [["Ni", "2c", "1/3", "2/3", 0], ["Rh", "1a", 0, 0, 0], ["Te", "6k", 0.3398, 0, 0.2454]], "relaxed_in": "r²SCAN+rVV10", "starting_structure": "a calculated one from the Alexandria database", "slab": {"atoms": 45, "thickness_A": 12.1, "surface_cell": {"a": 6.75, "b": 12.83, "gamma": 90.0}}}, "values": {"surface_energy_J_per_m2": 0.62, "work_function_eV": 4.72, "tensile_surface_stress_averaged_over_directions_N_per_m": -0.1, "outer_atoms_move_out_from_slab_middle_A": {"Te": -0.28}}, "ground_state": {"method": "r²SCAN+rVV10", "program": "dft", "energy_above_hull_meV_per_atom": 0, "magnetic_order": "none"}, "notes_on_the_results": {"notes": ["Relaxing forms new Ni–Rh bonds of 2.80 Å.", "It moves Ni atoms by up to 1.8 Å, so the values are of a face that has rearranged, and may no longer end as it was cut.", "Another cut of this face gives 0.58 J/m²."]}, "run_times": {"this_property": ["The learned potential PET-OMat, first guess at the structure, which DFT may not use (9 atoms): 8 s on 4 vCPUs (AMD EPYC).", "The learned potential PET-OMat, screening and relaxations of candidate slabs, 3 runs (at most 112 atoms): from 66 s (1 face) to 3.3 min (13 faces) on 16 vCPUs (AMD EPYC), summing to 5.8 min.", "r²SCAN+rVV10 relaxation in a fixed cell, 4 runs (cell with vacuum): from 43 s (27 atoms, 36 k-points, 5 steps) to 8.2 min (45 atoms, 18 k-points, 14 steps) on 16 vCPUs (Intel Xeon), summing to 15 min.", "r²SCAN+rVV10 single point, 7 runs: from 13 s (9 atoms, 1,053 k-points) to 5.5 min (45 atoms, 45 k-points, cell with vacuum) on 16 vCPUs (Intel Xeon), summing to 15 min.", "Together these used 9.5 vCPU-hours.", "These runs were for 4 cuts of its faces together."]}}